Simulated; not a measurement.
{"formula": "La3Ni4In4", "space_group": "Immm", "property": "electric field gradients and quadrupole couplings", "method": {"name": "r²SCAN", "program": "our DFT code", "known_error": "In our tests on 74 crystals, 83 quadrupole couplings of various elements lay typically 10% from the measured ones, and within 25% four times in five, though small ones can be far off."}, "notes": ["The gradients are for atoms at rest. Vzz is the tensor's principal value of largest size. A coupling is the size of eQVzz/h, for the isotope's tabulated quadrupole moment Q (Stone, IAEA, INDC(NDS)-0833, 2021). A site's number counts its element's sites in the structure's order.", "Spin–orbit coupling is left out, which can move the gradients at and beside In. In our tests it moved some heavy elements' by next to nothing, and Bi's in Bi₂Se₃ by over half."], "caution": "Some of these results are doubtful; see the notes after them.", "values": {"sites": {"La1": {"Vzz_1e21_V_per_m2": 3.79, "asymmetry": 0.26, "isotope": "139La", "quadrupole_coupling_size_MHz": 18.9, "highest_NQR_line_MHz": 4.02}, "La2": {"Vzz_1e21_V_per_m2": -12.9, "asymmetry": 0.95, "isotope": "139La", "quadrupole_coupling_size_MHz": 64.4, "highest_NQR_line_MHz": 12.5}, "Ni1": {"Vzz_1e21_V_per_m2": 7.49, "asymmetry": 0.62, "isotope": "61Ni", "quadrupole_coupling_size_MHz": 29.3, "highest_NQR_line_MHz": 15.6}, "Ni2": {"Vzz_1e21_V_per_m2": 2.18, "asymmetry": 0.5, "isotope": "61Ni", "quadrupole_coupling_size_MHz": 8.55, "highest_NQR_line_MHz": 4.45}, "In": {"Vzz_1e21_V_per_m2": -8.42, "asymmetry": 0.36, "Vzz_axis": "at 25° to its shortest bond (to Ni)", "isotope": "115In", "quadrupole_coupling_size_MHz": 157, "highest_NQR_line_MHz": 25.9}}}, "structure": {"cell": {"a": 4.145, "b": 7.804, "c": 14.475}, "sites": [["La", "2a", 0, 0, 0], ["La", "4j", 0.5, 0, 0.3847], ["Ni", "4h", 0, 0.194, 0.5], ["Ni", "4i", 0, 0, 0.227], ["In", "8l", 0, 0.3071, 0.3261]], "relaxed_in": "r²SCAN", "starting_structure": "a guess, made by putting other elements into a known structure and scaling its cell"}, "ground_state": {"method": "r²SCAN", "program": "our DFT code", "energy_above_hull_meV_per_atom": 72, "magnetic_order": "none"}, "notes_on_the_results": {"notes": ["By Löwdin's projections, In's p orbital along the axis of Vzz holds 0.84 electrons, and the two across it 0.74 each on average. These counts move charge from anions to cations, so they compare only between sites with like neighbours, and to about 0.03 electron. In our tests an imbalance of under 0.2 electron followed the gradient poorly.", "The gradient at Ni1 and Ni2 is less sure than the known error says. In our repeats of gradients over 0.3 × 10²¹ V/m² that passed our other checks, our DFT code's and VASP's sizes differed by over a quarter at 17 of 48 sites of Ni and 12 of 44 of Ir, against 4% of all others.", "At La1, La2, Ni1 and Ni2, a coarser mesh of k-points may change the gradient by up to a quarter, or by 0.04 × 10²¹ V/m² where it is small.", "Where the asymmetry is near 1, Vzz's sign and axis say little."]}, "run_times": {"this_property": ["Our DFT code, r²SCAN single point with electric field gradients, 2 runs (11 atoms): 13 s (432 k-points) and 20 s (960 k-points) on 16 vCPUs (AMD EPYC).", "Our DFT code, r²SCAN single point (11 atoms, 432 k-points): 16 s on 16 vCPUs (AMD EPYC).", "Together these used 13 vCPU-minutes."]}}